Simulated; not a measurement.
{"material": "amorphous B₅₅H₂₃N₁₆C₆ at 2.103 g/cm³", "family": "covalent amorphous films", "design": {"base": "B", "second": "N", "second_percent": 16, "third": "H", "third_percent": 23, "fourth": "C", "fourth_percent": 6, "packing": 82}, "nominal_atomic_percent": {"B": 55.0, "C": 6.0, "H": 23.0, "N": 16.0}, "method": "One cell of this glass, which learned potentials quenched from the melt and DFT then relaxed. One cell's values scatter about the glass's. Springs hindered gas molecules from forming while it was hot, and where there is Si they also hinder any O from bonding to C or H. The density is an input. So fast a quench leaves far more dangling bonds than a real film has, and the composition may really crystallise or unmix. VASP then calculated the cells in r²SCAN+rVV10 at one k-point, without spin. A cell counts as relaxed if no force is over 0.15 eV/Å. A learned potential proposes how the ions follow a strain or a field, and directions in which it slides are pinned. That can leave one cell's modulus a fifth too high. The moduli are Voigt's averages, an upper bound. Neighbours are counted within 0.4 Å of the sum of their covalent radii but not across four-membered rings, and their means are over the atoms other than hydrogen. The mean bond length averages each kind of bond's median, and leaves out bonds to hydrogen. The formation energy is from the elements' crystals and molecules, whose runs had their own cutoff and k-meshes, with no correction. The electrons' responses are plain r²SCAN's. The spectrum is of independent electrons on a finer mesh, with the empty bands raised by HSE06's shift. The index is at 633 nm, from ε∞ in a finite field, with that spectrum's dispersion. A defect's absorption can pull a cell's index below √ε∞.", "check_against_measurements": {"summary": "Against measurements on deposited films, at their measured densities, this method's mean error, and its root-mean-square error in a change, were: Young's modulus 15% high and 31% (9 cases, and 4 with no value); index 31% high and 76% (10 cases, and 7 with no value); dielectric constant κ 4% low and 23% (13 cases, and 1 with no value). Over amorphous materials of all sorts, they were 1% high and 2% for 50 bond lengths, and 1% high and 13% for 53 coordination numbers. The index did no better than predicting no change. No formation energy or thermal conductivity was compared.", "properties": {"Young's modulus": {"bar": "missed, with an error in a change of 31%, against a bar of 22% and 143% for predicting no change", "least_change_taken_as_resolved": "37%"}, "dielectric constant κ": {"bar": "missed, with an error in a change of 23%, against a bar of 15% and 40% for predicting no change", "least_change_taken_as_resolved": "27%"}, "mean bond length": {"bar": "missed, with an error in a change of 2.7% among films, against a bar of 2% and 22% for predicting no change", "least_change_taken_as_resolved": "4%"}, "mean coordination number": {"bar": "missed, with an error in a change of 13% (15% among films), against a bar of 10% and 69% for predicting no change", "least_change_taken_as_resolved": "17%"}}, "failed": {"refractive index": "an error in a change of 76%, against a bar of 3.5% and 18% for predicting no change"}}, "atoms_in_the_cell": {"B": 67, "C": 8, "H": 28, "N": 19}, "density_g_per_cm3": 2.103, "mean_coordination": 4.511, "mean_bond_length_angstrom": 1.662, "formation_energy_ev_per_atom": -0.212, "pressure_gpa": 5.741, "failures": ["It gave no elastic constants. The learned potential, which proposes the ions' moves, kept sliding into other minima."], "structure_from_the_learned_potential": {"cubic_cell_side_angstrom": 9.584, "positions_angstrom": {"B": [[0.81, 5.152, 3.435], [6.928, 2.178, 3.445], [7.214, 1.095, 4.647], [2.398, 4.816, 2.87], [2.052, 5.751, 4.64], [8.451, 2.959, 1.05], [4.738, 4.087, 7.19], [3.937, 1.962, 3.154], [9.323, 9.47, 1.735], [7.575, 4.423, 1.702], [1.34, 2.609, 7.7], [1.315, 8.27, 4.813], [2.824, 3.176, 3.495], [3.014, 4.806, 5.871], [9.162, 6.999, 1.78], [6.988, 3.48, 0.299], [5.452, 2.575, 2.643], [2.946, 1.907, 1.778], [7.686, 6.573, 6.177], [1.22, 3.467, 2.999], [3.213, 3.227, 5.189], [0.297, 0.652, 6.572], [8.214, 8.407, 3.724], [5.192, 6.103, 5.652], [1.027, 3.541, 9.178], [7.228, 1.736, 0.581], [0.265, 3.793, 5.807], [6.412, 7.138, 5.297], [1.367, 5.118, 6.368], [8.185, 3.374, 3.007], [3.662, 6.744, 1.824], [6.542, 3.914, 3.128], [9.506, 3.825, 4.068], [8.08, 1.752, 2.203], [0.099, 0.744, 3.962], [9.243, 7.748, 4.911], [6.366, 1.188, 1.991], [4.486, 9.014, 0.76], [5.993, 8.783, 4.954], [5.597, 0.532, 8.363], [1.383, 2.742, 4.774], [3.731, 7.871, 4.102], [1.841, 0.142, 4.254], [0.284, 1.207, 9.252], [3.495, 4.664, 4.2], [0.876, 2.214, 1.909], [8.489, 9.34, 5.93], [4.752, 5.777, 4.019], [0.261, 5.3, 5.05], [2.672, 3.298, 8.476], [2.9, 7.49, 9.218], [7.022, 8.353, 6.412], [1.707, 5.903, 0.629], [3.152, 9.519, 8.192], [4.222, 0.216, 6.142], [5.718, 2.444, 0.909], [4.096, 0.566, 2.338], [1.765, 0.033, 5.948], [1.473, 5.609, 8.024], [0.623, 8.288, 9.413], [0.42, 8.507, 6.277], [1.902, 3.464, 6.321], [4.078, 5.588, 8.286], [6.681, 0.414, 6.001], [3.476, 0.25, 3.86], [5.678, 8.097, 2.879], [5.826, 4.002, 1.566]], "C": [[5.498, 9.36, 1.933], [4.46, 9.008, 4.879], [4.274, 5.475, 6.655], [4.589, 6.971, 3.042], [1.025, 1.266, 5.092], [5.409, 6.221, 8.889], [7.072, 0.7, 8.95], [0.751, 5.072, 9.289]], "H": [[9.459, 7.75, 8.654], [1.443, 7.725, 1.688], [0.415, 7.666, 7.094], [6.202, 4.763, 3.961], [2.788, 7.243, 5.732], [3.077, 2.624, 0.858], [7.174, 6.468, 1.953], [5.473, 7.235, 8.497], [7.402, 9.297, 9.287], [5.521, 6.269, 0.377], [7.828, 6.09, 7.245], [5.721, 3.48, 6.888], [4.092, 2.521, 5.565], [6.263, 5.696, 8.47], [8.201, 6.128, 4.294], [9.257, 5.191, 9.338], [8.938, 3.371, 6.448], [1.738, 8.227, 7.719], [7.668, 6.17, 0.475], [0.199, 6.053, 2.787], [7.718, 0.952, 8.113], [5.383, 1.874, 6.803], [4.971, 4.762, 1.333], [7.001, 3.887, 8.769], [6.664, 8.226, 7.533], [1.882, 1.254, 1.804], [4.853, 2.187, 0.174], [0.377, 3.423, 8.089]], "N": [[2.716, 5.661, 1.704], [0.201, 9.572, 0.402], [7.936, 5.998, 1.452], [2.454, 7.223, 4.759], [4.391, 0.055, 8.967], [2.083, 8.549, 8.628], [0.888, 7.222, 0.984], [2.699, 6.175, 8.7], [8.404, 0.193, 4.429], [0.577, 1.358, 7.855], [2.988, 0.277, 6.814], [0.306, 2.532, 0.505], [8.752, 8.286, 2.309], [3.873, 3.866, 8.325], [9.475, 1.138, 2.528], [6.75, 7.907, 3.917], [8.761, 6.307, 5.126], [3.671, 7.777, 0.792], [5.461, 0.845, 6.854]]}}, "structure_relaxed_by_dft": {"cubic_cell_side_angstrom": 9.584, "positions_angstrom": {"B": [[0.821, 5.07, 3.409], [6.891, 2.179, 3.458], [7.158, 1.077, 4.676], [2.424, 4.83, 2.915], [2.083, 5.704, 4.63], [8.427, 2.999, 1.056], [4.858, 3.89, 7.341], [3.919, 1.907, 3.015], [9.289, 9.528, 1.731], [7.557, 4.44, 1.742], [1.12, 2.681, 7.665], [1.312, 8.263, 4.807], [2.854, 3.128, 3.545], [3.103, 4.748, 5.868], [8.992, 7.129, 1.683], [6.959, 3.532, 0.322], [5.424, 2.598, 2.629], [2.731, 2.261, 1.922], [7.683, 6.47, 6.114], [1.27, 3.417, 3.009], [3.237, 3.172, 5.195], [0.213, 0.669, 6.569], [8.182, 8.414, 3.731], [5.376, 5.936, 5.594], [1.014, 3.574, 9.15], [7.204, 1.787, 0.56], [0.312, 3.763, 5.82], [6.445, 7.111, 5.261], [1.438, 5.125, 6.347], [8.168, 3.37, 3.06], [3.656, 6.748, 1.83], [6.52, 3.907, 3.166], [9.528, 3.765, 4.083], [8.051, 1.784, 2.203], [0.025, 0.789, 3.975], [9.184, 7.697, 4.89], [6.359, 1.204, 1.982], [4.536, 8.943, 0.716], [5.945, 8.731, 4.987], [5.568, 0.542, 8.383], [1.425, 2.717, 4.778], [3.704, 7.877, 4.088], [1.824, 0.136, 4.299], [0.232, 1.248, 9.25], [3.541, 4.618, 4.176], [0.853, 2.226, 1.877], [8.426, 9.428, 5.947], [4.781, 5.744, 4.009], [0.296, 5.261, 5.045], [2.617, 3.181, 8.267], [2.952, 7.473, 9.19], [7.05, 8.256, 6.39], [1.524, 5.911, 0.852], [3.09, 9.527, 8.244], [4.181, 0.166, 6.197], [5.684, 2.469, 0.916], [4.2, 0.366, 2.516], [1.712, 0.03, 6.008], [1.733, 5.65, 7.951], [0.621, 8.315, 9.449], [0.354, 8.473, 6.276], [1.943, 3.447, 6.328], [4.332, 6.053, 7.921], [6.664, 0.341, 6.039], [3.432, 0.21, 3.881], [5.66, 8.071, 2.871], [5.804, 4.032, 1.597]], "C": [[5.516, 9.339, 1.907], [4.41, 8.949, 4.962], [4.456, 5.254, 6.618], [4.57, 6.967, 3.037], [1.009, 1.257, 5.105], [5.596, 6.437, 8.77], [7.039, 0.701, 8.965], [0.911, 5.151, 9.254]], "H": [[9.426, 7.757, 8.722], [1.332, 7.73, 1.823], [0.401, 7.62, 7.092], [6.267, 4.748, 4.027], [2.78, 7.23, 5.716], [2.953, 2.982, 1.007], [7.053, 6.492, 1.893], [5.745, 7.494, 8.97], [7.339, 9.302, 9.354], [5.484, 5.935, 0.147], [7.915, 6.008, 7.18], [5.917, 3.368, 7.107], [4.121, 2.476, 5.578], [6.484, 6.057, 8.271], [8.238, 6.032, 4.206], [9.432, 5.388, 9.093], [8.943, 3.37, 6.43], [1.688, 8.223, 7.778], [7.615, 6.125, 0.449], [0.19, 5.87, 2.764], [7.691, 0.887, 8.109], [5.382, 1.815, 6.817], [4.965, 4.827, 1.368], [6.969, 4.041, 8.83], [6.762, 8.154, 7.531], [1.882, 1.345, 1.676], [4.787, 2.193, 0.225], [0.254, 3.542, 8.116]], "N": [[2.672, 5.686, 1.715], [0.19, 0.03, 0.407], [7.865, 6.046, 1.446], [2.437, 7.201, 4.747], [4.355, 0.043, 8.991], [2.026, 8.52, 8.703], [0.814, 7.244, 1.077], [2.98, 6.323, 8.368], [8.377, 0.203, 4.431], [0.463, 1.4, 7.849], [2.925, 0.276, 6.873], [0.278, 2.585, 0.494], [8.648, 8.36, 2.27], [3.905, 3.378, 8.213], [9.475, 1.169, 2.53], [6.726, 7.917, 3.899], [8.766, 6.243, 5.052], [3.693, 7.752, 0.785], [5.437, 0.785, 6.889]]}}, "run_times": ["melt and quenches on learned NEPs in LAMMPS, and an anneal on PET-MAD-S 1.6, 6 runs (117 to 122 atoms): 5,975 to 8,356 s each on 4 vCPUs (AMD EPYC).", "r²SCAN+rVV10 relaxation in VASP, 6 runs (117 to 122 atoms): 260 to 1,216 s each on 16 vCPUs (AMD EPYC, Intel Xeon).", "r²SCAN response to a field in VASP, 4 runs (117 to 119 atoms): 479 to 928 s each on 16 vCPUs (AMD EPYC, Intel Xeon).", "r²SCAN+rVV10 force constants in VASP, with no result: 446 s on 16 vCPUs (AMD EPYC).", "r²SCAN+rVV10 elastic constants in VASP, 5 runs (117 to 119 atoms): 442 to 1,769 s each on 16 vCPUs (AMD EPYC, Intel Xeon).", "HSE06 levels in VASP, 4 runs (117 to 119 atoms): 48 to 105 s each on 16 vCPUs (AMD EPYC, Intel Xeon).", "r²SCAN optical spectrum in VASP, 4 runs (117 to 119 atoms): 236 to 352 s each on 16 vCPUs (AMD EPYC, Intel Xeon).", "r²SCAN+rVV10 force constants in VASP, 3 runs (119 atoms): 477 to 796 s each on 16 vCPUs (AMD EPYC, Intel Xeon).", "r²SCAN+rVV10 elastic constants in VASP, with no result: 386 s on 16 vCPUs (Intel Xeon)."]}